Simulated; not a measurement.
{"series": "Core levels after adsorption of MoO2Cl2 on hydroxylated crystalline oxides", "what_changes": "the oxide", "about": "These values are gathered from the members' own records, and the series may have further members that aren't given here. A pair of members is compared in the methods that have both. The methods disagree on it if two put it in opposite orders, each by more than any stated margin, and it's otherwise too close to tell if one is within that margin. Signs are counted likewise. A percentage is null where the mean size is within the margin. Agreement between methods doesn't show that they're right.", "quantities": [{"quantity": "Mo 3d5/2 binding energy from the clean face's vacuum level, in eV", "methods_and_checks": ["Plane-wave PAW DFT in VASP 6.6.1, as the difference of total energies with and without a core hole, corrected on a surface for the hole's periodic images. Each functional takes the same structure, which r²SCAN+rVV10 in our DFT code relaxed, mostly from a learned potential's proposal. Each element's binding energies are tied to one measured line, so the functionals' agreement on their size shows little, and it's their changes between members that test them. The runs have a frozen core, and on our test molecules r²SCAN's 2p shifts of Al, Si, P and S were on average 6 to 7% larger than all-electron PySCF's, by up to 0.6 eV, and some metals' were off by as large a share or more. A small shift whose initial- and final-state parts nearly cancel can be off by a larger one. A member with unlike atoms of an element gives the sort that its note names. Unless the quantity names an element, that atom can be of another element from one member to the next, as the one that binds comes first. Outside metals each face has its own zero, its vacuum level, so a change of binding energy between faces includes that of their potentials, and spectra wouldn't show it as it stands. Members can differ in their site and coverage, and their own records have the known errors."], "members": [{"member": "hydroxylated MgO(111), with 13.1 bridging OH per nm²", "note": "3d5/2 of Mo in MoO2Cl2, bonded to 2 O and 2 Cl, and to O of the surface; its own record has a doubt; its sort is unchecked against measurements. Its energy was slow to settle, probably as electrons drifted into a level that the hole pulls down, so every functional's value may include some or all of that transfer. Its values, but for PBEsol's, are from a second start, which stops sooner, with less transfer of electrons, and where a transfer is real the first may be the better.", "r²SCAN": 235.19, "HSE06": 236.07, "PBEsol": 234.65}, {"member": "hydroxylated anatase TiO₂(001), with 4.7 terminal OH per nm²", "note": "3d5/2 of Mo in MoO2Cl2, bonded to 2 O and 2 Cl, and to O of the surface; its own record has a doubt; its sort is unchecked against measurements. Its energy was slow to settle, probably as electrons drifted into a level that the hole pulls down, so every functional's value may include some or all of that transfer.", "HSE06": 239.35, "PBEsol": 237.91}, {"member": "hydroxylated wurtzite ZnO(0001), with 5.6 bridging OH per nm²", "note": "3d5/2 of Mo in MoO2Cl2, bonded to 2 O and 2 Cl, and to O of the surface; its own record has a doubt; its sort is unchecked against measurements. Its energy was slow to settle, probably as electrons drifted into a level that the hole pulls down, so every functional's value may include some or all of that transfer.", "r²SCAN": 235.39, "HSE06": 236.22, "PBEsol": 234.95}, {"member": "hydroxylated monoclinic ZrO₂(-111), with 4.5 bridging OH per nm²", "note": "3d5/2 of Mo in MoO2Cl2, bonded to 2 O and 2 Cl, and to 2 O of the surface; its own record has a doubt; its sort is unchecked against measurements. Its energy was slow to settle, probably as electrons drifted into a level that the hole pulls down, so every functional's value may include some or all of that transfer.", "r²SCAN": 237.41, "HSE06": 238.24, "PBEsol": 236.87}, {"member": "hydroxylated hexagonal La₂O₃(0001), with 10.0 OH per nm²", "note": "3d5/2 of Mo in MoO2Cl2, bonded to 2 O and 2 Cl, and to 2 O of the surface; its own record has a doubt; its sort is unchecked against measurements. Its energy was slow to settle, as La₂O₃'s is without a hole too. Its values, but for PBEsol's, are from a second start, which stops sooner, with less transfer of electrons, and where a transfer is real the first may be the better.", "r²SCAN": 235.96, "PBEsol": 235.44}, {"member": "hydroxylated monoclinic HfO₂(-111), with 2.3 terminal OH and 2.3 bridging OH per nm²", "note": "3d5/2 of Mo in MoO2Cl2, bonded to 2 O and 2 Cl, and to 2 O of the surface; its own record has a doubt; its sort is unchecked against measurements. Its energy was slow to settle, probably as electrons drifted into a level that the hole pulls down, so every functional's value may include some or all of that transfer.", "r²SCAN": 237.53, "HSE06": 238.32, "PBEsol": 237.0}]}, {"quantity": "shift from free MoO2Cl2's Mo bonded to 2 O and 2 Cl, in eV", "methods_and_checks": ["Plane-wave PAW DFT in VASP 6.6.1, as the difference of total energies with and without a core hole, corrected on a surface for the hole's periodic images. Each functional takes the same structure, which r²SCAN+rVV10 in our DFT code relaxed, mostly from a learned potential's proposal. Each element's binding energies are tied to one measured line, so the functionals' agreement on their size shows little, and it's their changes between members that test them. The runs have a frozen core, and on our test molecules r²SCAN's 2p shifts of Al, Si, P and S were on average 6 to 7% larger than all-electron PySCF's, by up to 0.6 eV, and some metals' were off by as large a share or more. A small shift whose initial- and final-state parts nearly cancel can be off by a larger one. A member with unlike atoms of an element gives the sort that its note names. Unless the quantity names an element, that atom can be of another element from one member to the next, as the one that binds comes first. Outside metals each face has its own zero, its vacuum level, so a change of binding energy between faces includes that of their potentials, and spectra wouldn't show it as it stands. Members can differ in their site and coverage, and their own records have the known errors."], "members": [{"member": "hydroxylated MgO(111), with 13.1 bridging OH per nm²", "note": "3d5/2 of Mo in MoO2Cl2, bonded to 2 O and 2 Cl, and to O of the surface; counted from free MoO2Cl2's Mo bonded to 2 O and 2 Cl; its own record has a doubt; its sort is unchecked against measurements. Its energy was slow to settle, probably as electrons drifted into a level that the hole pulls down, so every functional's value may include some or all of that transfer. Its values, but for PBEsol's, are from a second start, which stops sooner, with less transfer of electrons, and where a transfer is real the first may be the better.", "r²SCAN": -4.42, "HSE06": -4.2, "PBEsol": -4.5}, {"member": "hydroxylated anatase TiO₂(001), with 4.7 terminal OH per nm²", "note": "3d5/2 of Mo in MoO2Cl2, bonded to 2 O and 2 Cl, and to O of the surface; counted from free MoO2Cl2's Mo bonded to 2 O and 2 Cl; its own record has a doubt; its sort is unchecked against measurements. Its energy was slow to settle, probably as electrons drifted into a level that the hole pulls down, so every functional's value may include some or all of that transfer.", "HSE06": -0.92, "PBEsol": -1.23}, {"member": "hydroxylated wurtzite ZnO(0001), with 5.6 bridging OH per nm²", "note": "3d5/2 of Mo in MoO2Cl2, bonded to 2 O and 2 Cl, and to O of the surface; counted from free MoO2Cl2's Mo bonded to 2 O and 2 Cl; its own record has a doubt; its sort is unchecked against measurements. Its energy was slow to settle, probably as electrons drifted into a level that the hole pulls down, so every functional's value may include some or all of that transfer.", "r²SCAN": -4.22, "HSE06": -4.05, "PBEsol": -4.19}, {"member": "hydroxylated monoclinic ZrO₂(-111), with 4.5 bridging OH per nm²", "note": "3d5/2 of Mo in MoO2Cl2, bonded to 2 O and 2 Cl, and to 2 O of the surface; counted from free MoO2Cl2's Mo bonded to 2 O and 2 Cl; its own record has a doubt; its sort is unchecked against measurements. Its energy was slow to settle, probably as electrons drifted into a level that the hole pulls down, so every functional's value may include some or all of that transfer.", "r²SCAN": -2.21, "HSE06": -2.03, "PBEsol": -2.27}, {"member": "hydroxylated hexagonal La₂O₃(0001), with 10.0 OH per nm²", "note": "3d5/2 of Mo in MoO2Cl2, bonded to 2 O and 2 Cl, and to 2 O of the surface; counted from free MoO2Cl2's Mo bonded to 2 O and 2 Cl; its own record has a doubt; its sort is unchecked against measurements. Its energy was slow to settle, as La₂O₃'s is without a hole too. Its values, but for PBEsol's, are from a second start, which stops sooner, with less transfer of electrons, and where a transfer is real the first may be the better.", "r²SCAN": -3.65, "PBEsol": -3.71}, {"member": "hydroxylated monoclinic HfO₂(-111), with 2.3 terminal OH and 2.3 bridging OH per nm²", "note": "3d5/2 of Mo in MoO2Cl2, bonded to 2 O and 2 Cl, and to 2 O of the surface; counted from free MoO2Cl2's Mo bonded to 2 O and 2 Cl; its own record has a doubt; its sort is unchecked against measurements. Its energy was slow to settle, probably as electrons drifted into a level that the hole pulls down, so every functional's value may include some or all of that transfer.", "r²SCAN": -2.09, "HSE06": -1.95, "PBEsol": -2.14}]}, {"quantity": "Cl 2p3/2 binding energy from the clean face's vacuum level, in eV", "methods_and_checks": ["Plane-wave PAW DFT in VASP 6.6.1, as the difference of total energies with and without a core hole, corrected on a surface for the hole's periodic images. Each functional takes the same structure, which r²SCAN+rVV10 in our DFT code relaxed, mostly from a learned potential's proposal. Each element's binding energies are tied to one measured line, so the functionals' agreement on their size shows little, and it's their changes between members that test them. The runs have a frozen core, and on our test molecules r²SCAN's 2p shifts of Al, Si, P and S were on average 6 to 7% larger than all-electron PySCF's, by up to 0.6 eV, and some metals' were off by as large a share or more. A small shift whose initial- and final-state parts nearly cancel can be off by a larger one. A member with unlike atoms of an element gives the sort that its note names. Unless the quantity names an element, that atom can be of another element from one member to the next, as the one that binds comes first. Outside metals each face has its own zero, its vacuum level, so a change of binding energy between faces includes that of their potentials, and spectra wouldn't show it as it stands. Members can differ in their site and coverage, and their own records have the known errors."], "members": [{"member": "hydroxylated MgO(111), with 13.1 bridging OH per nm²", "note": "2p3/2 of Cl in MoO2Cl2, bonded to Mo; its own record has a doubt; its sort is unchecked against measurements. Its energy was slow to settle, probably as electrons drifted into a level that the hole pulls down, so every functional's value may include some or all of that transfer. Its values, but for PBEsol's, are from a second start, which stops sooner, with less transfer of electrons, and where a transfer is real the first may be the better.", "r²SCAN": 201.74, "HSE06": 201.79, "PBEsol": 201.77}, {"member": "hydroxylated anatase TiO₂(001), with 4.7 terminal OH per nm²", "note": "2p3/2 of Cl in MoO2Cl2, bonded to Mo, and to Ti of the surface; its sort is unchecked against measurements", "r²SCAN": 204.65, "HSE06": 204.78, "PBEsol": 204.6}, {"member": "hydroxylated wurtzite ZnO(0001), with 5.6 bridging OH per nm²", "note": "2p3/2 of Cl in MoO2Cl2, bonded to Mo, and to Zn of the surface; the mean of 1 at 201.93 and 1 at 202.45 in r²SCAN; its own record has a doubt; its sort is unchecked against measurements", "r²SCAN": 202.19, "HSE06": 202.22, "PBEsol": 202.2}, {"member": "hydroxylated monoclinic ZrO₂(-111), with 4.5 bridging OH per nm²", "note": "2p3/2 of Cl in MoO2Cl2, bonded to Mo, and to Zr of the surface; its sort is unchecked against measurements", "r²SCAN": 203.04, "HSE06": 203.08, "PBEsol": 203.1}, {"member": "hydroxylated hexagonal La₂O₃(0001), with 10.0 OH per nm²", "note": "2p3/2 of Cl in MoO2Cl2, bonded to Mo, and to La of the surface; its own record has a doubt; its sort is unchecked against measurements. Its energy was slow to settle, as La₂O₃'s is without a hole too.", "r²SCAN": 201.88, "HSE06": 201.91, "PBEsol": 201.9}, {"member": "hydroxylated monoclinic HfO₂(-111), with 2.3 terminal OH and 2.3 bridging OH per nm²", "note": "2p3/2 of Cl in MoO2Cl2, bonded to Mo, and to Hf of the surface; its sort is unchecked against measurements", "r²SCAN": 203.73, "HSE06": 203.78, "PBEsol": 203.75}], "agreement": {"margin": 0.1, "all methods": {"on_each_member's_sign": {"agree": 6, "disagree": 0}, "on_each_pair's_order": {"agree": 15, "disagree": 0}}, "HSE06 against r²SCAN": {"on_each_member's_sign": {"agree": 6, "disagree": 0}, "on_each_pair's_order": {"agree": 15, "disagree": 0}, "mean_difference": 0.055, "mean_absolute_difference_as_percent_of_the_mean_size": 0.0, "mean_absolute_difference_in_changes_between_members_as_percent_of_their_mean_size": 2.7}, "PBEsol against r²SCAN": {"on_each_member's_sign": {"agree": 6, "disagree": 0}, "on_each_pair's_order": {"agree": 15, "disagree": 0}, "mean_difference": 0.015, "mean_absolute_difference_as_percent_of_the_mean_size": 0.0, "mean_absolute_difference_in_changes_between_members_as_percent_of_their_mean_size": 2.9}}}, {"quantity": "shift from free MoO2Cl2's Cl bonded to Mo, in eV", "methods_and_checks": ["Plane-wave PAW DFT in VASP 6.6.1, as the difference of total energies with and without a core hole, corrected on a surface for the hole's periodic images. Each functional takes the same structure, which r²SCAN+rVV10 in our DFT code relaxed, mostly from a learned potential's proposal. Each element's binding energies are tied to one measured line, so the functionals' agreement on their size shows little, and it's their changes between members that test them. The runs have a frozen core, and on our test molecules r²SCAN's 2p shifts of Al, Si, P and S were on average 6 to 7% larger than all-electron PySCF's, by up to 0.6 eV, and some metals' were off by as large a share or more. A small shift whose initial- and final-state parts nearly cancel can be off by a larger one. A member with unlike atoms of an element gives the sort that its note names. Unless the quantity names an element, that atom can be of another element from one member to the next, as the one that binds comes first. Outside metals each face has its own zero, its vacuum level, so a change of binding energy between faces includes that of their potentials, and spectra wouldn't show it as it stands. Members can differ in their site and coverage, and their own records have the known errors."], "members": [{"member": "hydroxylated MgO(111), with 13.1 bridging OH per nm²", "note": "2p3/2 of Cl in MoO2Cl2, bonded to Mo; counted from free MoO2Cl2's Cl bonded to Mo; its own record has a doubt; its sort is unchecked against measurements. Its energy was slow to settle, probably as electrons drifted into a level that the hole pulls down, so every functional's value may include some or all of that transfer. Its values, but for PBEsol's, are from a second start, which stops sooner, with less transfer of electrons, and where a transfer is real the first may be the better.", "r²SCAN": -4.8, "HSE06": -4.8, "PBEsol": -4.79}, {"member": "hydroxylated anatase TiO₂(001), with 4.7 terminal OH per nm²", "note": "2p3/2 of Cl in MoO2Cl2, bonded to Mo, and to Ti of the surface; counted from free MoO2Cl2's Cl bonded to Mo; its sort is unchecked against measurements", "r²SCAN": -1.9, "HSE06": -1.81, "PBEsol": -1.97}, {"member": "hydroxylated wurtzite ZnO(0001), with 5.6 bridging OH per nm²", "note": "2p3/2 of Cl in MoO2Cl2, bonded to Mo, and to Zn of the surface; the mean of 1 at -4.61 and 1 at -4.09 in r²SCAN; counted from free MoO2Cl2's Cl bonded to Mo; its own record has a doubt; its sort is unchecked against measurements", "r²SCAN": -4.35, "HSE06": -4.37, "PBEsol": -4.37}, {"member": "hydroxylated monoclinic ZrO₂(-111), with 4.5 bridging OH per nm²", "note": "2p3/2 of Cl in MoO2Cl2, bonded to Mo, and to Zr of the surface; counted from free MoO2Cl2's Cl bonded to Mo; its sort is unchecked against measurements", "r²SCAN": -3.51, "HSE06": -3.51, "PBEsol": -3.47}, {"member": "hydroxylated hexagonal La₂O₃(0001), with 10.0 OH per nm²", "note": "2p3/2 of Cl in MoO2Cl2, bonded to Mo, and to La of the surface; counted from free MoO2Cl2's Cl bonded to Mo; its own record has a doubt; its sort is unchecked against measurements. Its energy was slow to settle, as La₂O₃'s is without a hole too.", "r²SCAN": -4.67, "HSE06": -4.68, "PBEsol": -4.66}, {"member": "hydroxylated monoclinic HfO₂(-111), with 2.3 terminal OH and 2.3 bridging OH per nm²", "note": "2p3/2 of Cl in MoO2Cl2, bonded to Mo, and to Hf of the surface; counted from free MoO2Cl2's Cl bonded to Mo; its sort is unchecked against measurements", "r²SCAN": -2.82, "HSE06": -2.81, "PBEsol": -2.82}], "agreement": {"margin": 0.1, "all methods": {"on_each_member's_sign": {"agree": 6, "disagree": 0}, "on_each_pair's_order": {"agree": 15, "disagree": 0}}, "HSE06 against r²SCAN": {"on_each_member's_sign": {"agree": 6, "disagree": 0}, "on_each_pair's_order": {"agree": 15, "disagree": 0}, "mean_difference": 0.0117, "mean_absolute_difference_as_percent_of_the_mean_size": 0.6, "mean_absolute_difference_in_changes_between_members_as_percent_of_their_mean_size": 2.9}, "PBEsol against r²SCAN": {"on_each_member's_sign": {"agree": 6, "disagree": 0}, "on_each_pair's_order": {"agree": 15, "disagree": 0}, "mean_difference": -0.005, "mean_absolute_difference_as_percent_of_the_mean_size": 0.7, "mean_absolute_difference_in_changes_between_members_as_percent_of_their_mean_size": 3.1}}}, {"quantity": "O 1s binding energy from the clean face's vacuum level, in eV", "methods_and_checks": ["Plane-wave PAW DFT in VASP 6.6.1, as the difference of total energies with and without a core hole, corrected on a surface for the hole's periodic images. Each functional takes the same structure, which r²SCAN+rVV10 in our DFT code relaxed, mostly from a learned potential's proposal. Each element's binding energies are tied to one measured line, so the functionals' agreement on their size shows little, and it's their changes between members that test them. The runs have a frozen core, and on our test molecules r²SCAN's 2p shifts of Al, Si, P and S were on average 6 to 7% larger than all-electron PySCF's, by up to 0.6 eV, and some metals' were off by as large a share or more. A small shift whose initial- and final-state parts nearly cancel can be off by a larger one. A member with unlike atoms of an element gives the sort that its note names. Unless the quantity names an element, that atom can be of another element from one member to the next, as the one that binds comes first. Outside metals each face has its own zero, its vacuum level, so a change of binding energy between faces includes that of their potentials, and spectra wouldn't show it as it stands. Members can differ in their site and coverage, and their own records have the known errors."], "members": [{"member": "hydroxylated MgO(111), with 13.1 bridging OH per nm²", "note": "1s of O in MoO2Cl2, bonded to Mo; its own record has a doubt; its sort is unchecked against measurements. Its energy was slow to settle, probably as electrons drifted into a level that the hole pulls down, so every functional's value may include some or all of that transfer. Its values, but for PBEsol's, are from a second start, which stops sooner, with less transfer of electrons, and where a transfer is real the first may be the better.", "HSE06": 534.35, "PBEsol": 534.33}, {"member": "hydroxylated anatase TiO₂(001), with 4.7 terminal OH per nm²", "note": "1s of O in MoO2Cl2, bonded to Mo, and to Ti of the surface; its sort is unchecked against measurements", "r²SCAN": 536.85, "HSE06": 536.96, "PBEsol": 536.86}, {"member": "hydroxylated wurtzite ZnO(0001), with 5.6 bridging OH per nm²", "note": "1s of O in MoO2Cl2, bonded to Mo, and to Zn of the surface; its own record has a doubt; its sort is unchecked against measurements", "r²SCAN": 533.91, "HSE06": 533.88, "PBEsol": 534.01}, {"member": "hydroxylated monoclinic ZrO₂(-111), with 4.5 bridging OH per nm²", "note": "1s of O in MoO2Cl2, bonded to Mo, and to Zr of the surface; its sort is unchecked against measurements", "r²SCAN": 535.61, "HSE06": 535.67, "PBEsol": 535.68}, {"member": "hydroxylated hexagonal La₂O₃(0001), with 10.0 OH per nm²", "note": "1s of O in MoO2Cl2, bonded to Mo, and to La of the surface; its own record has a doubt; its sort is unchecked against measurements. Its energy was slow to settle, as La₂O₃'s is without a hole too.", "r²SCAN": 534.17, "HSE06": 534.23, "PBEsol": 534.26}, {"member": "hydroxylated monoclinic HfO₂(-111), with 2.3 terminal OH and 2.3 bridging OH per nm²", "note": "1s of O in MoO2Cl2, bonded to Mo, and to Hf of the surface; its sort is unchecked against measurements", "r²SCAN": 535.92, "HSE06": 535.96, "PBEsol": 536.0}]}, {"quantity": "shift from free MoO2Cl2's O bonded to Mo, in eV", "methods_and_checks": ["Plane-wave PAW DFT in VASP 6.6.1, as the difference of total energies with and without a core hole, corrected on a surface for the hole's periodic images. Each functional takes the same structure, which r²SCAN+rVV10 in our DFT code relaxed, mostly from a learned potential's proposal. Each element's binding energies are tied to one measured line, so the functionals' agreement on their size shows little, and it's their changes between members that test them. The runs have a frozen core, and on our test molecules r²SCAN's 2p shifts of Al, Si, P and S were on average 6 to 7% larger than all-electron PySCF's, by up to 0.6 eV, and some metals' were off by as large a share or more. A small shift whose initial- and final-state parts nearly cancel can be off by a larger one. A member with unlike atoms of an element gives the sort that its note names. Unless the quantity names an element, that atom can be of another element from one member to the next, as the one that binds comes first. Outside metals each face has its own zero, its vacuum level, so a change of binding energy between faces includes that of their potentials, and spectra wouldn't show it as it stands. Members can differ in their site and coverage, and their own records have the known errors."], "members": [{"member": "hydroxylated MgO(111), with 13.1 bridging OH per nm²", "note": "1s of O in MoO2Cl2, bonded to Mo; counted from free MoO2Cl2's O bonded to Mo; its own record has a doubt; its sort is unchecked against measurements. Its energy was slow to settle, probably as electrons drifted into a level that the hole pulls down, so every functional's value may include some or all of that transfer. Its values, but for PBEsol's, are from a second start, which stops sooner, with less transfer of electrons, and where a transfer is real the first may be the better.", "r²SCAN": -4.1, "HSE06": -4.09, "PBEsol": -4.14}, {"member": "hydroxylated anatase TiO₂(001), with 4.7 terminal OH per nm²", "note": "1s of O in MoO2Cl2, bonded to Mo, and to Ti of the surface; counted from free MoO2Cl2's O bonded to Mo; its sort is unchecked against measurements", "r²SCAN": -1.54, "HSE06": -1.48, "PBEsol": -1.6}, {"member": "hydroxylated wurtzite ZnO(0001), with 5.6 bridging OH per nm²", "note": "1s of O in MoO2Cl2, bonded to Mo, and to Zn of the surface; counted from free MoO2Cl2's O bonded to Mo; its own record has a doubt; its sort is unchecked against measurements", "r²SCAN": -4.49, "HSE06": -4.56, "PBEsol": -4.46}, {"member": "hydroxylated monoclinic ZrO₂(-111), with 4.5 bridging OH per nm²", "note": "1s of O in MoO2Cl2, bonded to Mo, and to Zr of the surface; counted from free MoO2Cl2's O bonded to Mo; its sort is unchecked against measurements", "r²SCAN": -2.79, "HSE06": -2.77, "PBEsol": -2.79}, {"member": "hydroxylated hexagonal La₂O₃(0001), with 10.0 OH per nm²", "note": "1s of O in MoO2Cl2, bonded to Mo, and to La of the surface; counted from free MoO2Cl2's O bonded to Mo; its own record has a doubt; its sort is unchecked against measurements. Its energy was slow to settle, as La₂O₃'s is without a hole too.", "r²SCAN": -4.22, "HSE06": -4.21, "PBEsol": -4.2}, {"member": "hydroxylated monoclinic HfO₂(-111), with 2.3 terminal OH and 2.3 bridging OH per nm²", "note": "1s of O in MoO2Cl2, bonded to Mo, and to Hf of the surface; counted from free MoO2Cl2's O bonded to Mo; its sort is unchecked against measurements", "r²SCAN": -2.47, "HSE06": -2.48, "PBEsol": -2.47}], "agreement": {"margin": 0.1, "all methods": {"on_each_member's_sign": {"agree": 6, "disagree": 0}, "on_each_pair's_order": {"agree": 14, "disagree": 0, "too_close_to_tell": 1}}, "HSE06 against r²SCAN": {"on_each_member's_sign": {"agree": 6, "disagree": 0}, "on_each_pair's_order": {"agree": 15, "disagree": 0}, "mean_difference": 0.00333, "mean_absolute_difference_as_percent_of_the_mean_size": 0.9, "mean_absolute_difference_in_changes_between_members_as_percent_of_their_mean_size": 3.5}, "PBEsol against r²SCAN": {"on_each_member's_sign": {"agree": 6, "disagree": 0}, "on_each_pair's_order": {"agree": 14, "disagree": 0, "too_close_to_tell": 1}, "mean_difference": -0.00833, "mean_absolute_difference_as_percent_of_the_mean_size": 0.8, "mean_absolute_difference_in_changes_between_members_as_percent_of_their_mean_size": 3.0}}}, {"quantity": "shift from the substrate's own line, of a surface atom that the species has changed, in eV", "methods_and_checks": ["Plane-wave PAW DFT in VASP 6.6.1, as the difference of total energies with and without a core hole, corrected on a surface for the hole's periodic images. Each functional takes the same structure, which r²SCAN+rVV10 in our DFT code relaxed, mostly from a learned potential's proposal. Each element's binding energies are tied to one measured line, so the functionals' agreement on their size shows little, and it's their changes between members that test them. The runs have a frozen core, and on our test molecules r²SCAN's 2p shifts of Al, Si, P and S were on average 6 to 7% larger than all-electron PySCF's, by up to 0.6 eV, and some metals' were off by as large a share or more. A small shift whose initial- and final-state parts nearly cancel can be off by a larger one. A member with unlike atoms of an element gives the sort that its note names. Unless the quantity names an element, that atom can be of another element from one member to the next, as the one that binds comes first. Outside metals each face has its own zero, its vacuum level, so a change of binding energy between faces includes that of their potentials, and spectra wouldn't show it as it stands. Members can differ in their site and coverage, and their own records have the known errors."], "members": [{"member": "hydroxylated MgO(111), with 13.1 bridging OH per nm²", "note": "1s of surface O bonded to H and 2 Mg, and to Mo of the species; its sort is unchecked against measurements", "r²SCAN": 2.41, "HSE06": 2.49, "PBEsol": 2.24}, {"member": "hydroxylated anatase TiO₂(001), with 4.7 terminal OH per nm²", "note": "2p3/2 of surface Ti bonded to 5 O, and to O of the species; its sort is unchecked against measurements", "r²SCAN": 0.17, "HSE06": 0.16, "PBEsol": 0.16}, {"member": "hydroxylated wurtzite ZnO(0001), with 5.6 bridging OH per nm²", "note": "2p3/2 of surface Zn bonded to 4 O, and to O of the species; its own record has a doubt; its sort is unchecked against measurements. Its polar slab has a field that, by a PBEsol test of one ending, lowers the top's lines against the substrate's own by roughly 0.2 eV, which can be most of a shift.", "r²SCAN": 0.1, "HSE06": 0.13, "PBEsol": 0.04}, {"member": "hydroxylated monoclinic ZrO₂(-111), with 4.5 bridging OH per nm²", "note": "3d5/2 of surface Zr bonded to 6 O, and to O of the species; its sort is unchecked against measurements", "r²SCAN": 0.12, "HSE06": 0.14, "PBEsol": 0.11}, {"member": "hydroxylated hexagonal La₂O₃(0001), with 10.0 OH per nm²", "note": "1s of surface O bonded to 3 La, and to Mo of the species; its own record has a doubt; its sort is unchecked against measurements. Its energy was slow to settle, as La₂O₃'s is without a hole too.", "r²SCAN": 1.78, "HSE06": 1.88, "PBEsol": 1.66}, {"member": "hydroxylated monoclinic HfO₂(-111), with 2.3 terminal OH and 2.3 bridging OH per nm²", "note": "4f7/2 of surface Hf bonded to 6 O, and to O of the species; its sort is unchecked against measurements", "r²SCAN": 0.08, "HSE06": 0.09, "PBEsol": 0.07}], "agreement": {"margin": 0.1, "all methods": {"on_each_member's_sign": {"agree": 4, "disagree": 0, "too_close_to_tell": 2}, "on_each_pair's_order": {"agree": 9, "disagree": 0, "too_close_to_tell": 6}}, "HSE06 against r²SCAN": {"on_each_member's_sign": {"agree": 4, "disagree": 0, "too_close_to_tell": 2}, "on_each_pair's_order": {"agree": 9, "disagree": 0, "too_close_to_tell": 6}, "mean_difference": 0.0383, "mean_absolute_difference_as_percent_of_the_mean_size": 5.4, "mean_absolute_difference_in_changes_between_members_as_percent_of_their_mean_size": 4.6}, "PBEsol against r²SCAN": {"on_each_member's_sign": {"agree": 4, "disagree": 0, "too_close_to_tell": 2}, "on_each_pair's_order": {"agree": 9, "disagree": 0, "too_close_to_tell": 6}, "mean_difference": -0.0633, "mean_absolute_difference_as_percent_of_the_mean_size": 8.2, "mean_absolute_difference_in_changes_between_members_as_percent_of_their_mean_size": 7.0}}}]}